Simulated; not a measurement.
{"formula": "TiMnGe", "space_group": "P-62m", "property": "magnetic ground state among collinear orders", "method": {"name": "r²SCAN", "program": "dft", "known_error": "On metals of V to Ni other than oxides and halides in our tests, it told rightly whether a magnet has a net moment or is an antiferromagnet in 82 of 96, made strong magnets' net moments 14% too large on average, and gave moments to 13 of 22 that have no magnetic order. Its competing phases and elements may have used one too. Put on one zero, their energies agreed within 0.13 meV per atom in nine of ten, but about one magnetic run in fifty ended in another state."}, "notes": ["The moments are spins alone, and a site's is that within a sphere whose radius is about 0.4 of its atom's shortest bond.", "A label such as Ge1 counts that element's sites, in the structure's order.", "The polarisation is averaged over about 0.1 eV.", "Moments that are too large can reverse the polarisation's sign, as they do in iron.", "In our tests r²SCAN made most magnetic metals' net moments too large, a few by over half. A weak moment can be several times too large, and even a large one may not be real.", "r²SCAN's large moments on Mn made several metals' volumes over 5% too large in our tests."], "caution": "Some of these results are doubtful; see the notes after them.", "values": {"magnetic_order": "ferrimagnetic", "kind_of_order_is_decided_in_this_method": true, "net_moment_μB_per_formula_unit": 2.58, "magnetisation_T": 0.66, "site_moments_μB": {"Ti": -0.68, "Mn": 3.38, "Ge1": -0.08}, "spin_polarisation_at_fermi_level_percent": 21, "list_of_orders": [{"order": "parallel spins on Mn with Ti opposed", "energy_meV_per_magnetic_atom": 0}, {"order": "spins opposed in none of the Mn–Mn pairs at 2.91 Å, none at 3.62 Å, 2/3 at 4.35 Å and 2/3 at 6.62 Å", "energy_meV_per_magnetic_atom": 130}, {"order": "spins opposed in none of the Mn–Mn pairs at 2.91 Å, half at 3.62 Å, none at 4.35 Å and none at 6.62 Å", "energy_meV_per_magnetic_atom": 132}, {"order": "spins opposed in none of the Mn–Mn pairs at 2.91 Å, all at 3.62 Å, 2/3 at 4.35 Å and 2/3 at 6.62 Å", "energy_meV_per_magnetic_atom": 205}]}, "structure": {"cell": {"a": 6.623, "c": 3.615}, "sites": [["Ti", "3f", 0.4134, 0, 0], ["Mn", "3g", 0.7464, 0, 0.5], ["Ge", "1a", 0, 0, 0], ["Ge", "2d", "1/3", "2/3", 0.5]], "relaxed_in": "r²SCAN", "starting_structure": "a calculated one from the Materials Project"}, "ground_state": {"method": "r²SCAN", "program": "dft", "energy_above_hull_meV_per_atom": 0}, "notes_on_the_results": {"notes": ["By their coarse meshes of k-points, the list's energies can be several meV off.", "The crystal's relaxation moved far from the starting structure.", "The crystal's relaxation began in space group Ima2 with 18 atoms in the primitive cell, and ended within 0.03 Å of the higher symmetry of space group P-62m.", "Learned potentials relaxed some other structures of this formula and put them higher, and DFT didn't calculate them, so one may still be lower.", "This is the lowest state found from 13 collinear starts. The list's distances and energies, per Mn, are from rougher runs with fewer k-points, on the structure relaxed from parallel spins. With the two compared states relaxed and with the full k-points, the best other state whose large spins aren't parallel lies 119 meV per Mn higher. The list leaves out further states, from +217 up."]}}